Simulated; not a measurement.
{"formula": "Li4HfVO6", "space_group": "C2", "property": "Bader charges", "method": {"name": "r²SCAN+U (U = 1 eV on V), with Bader's analysis of the density", "program": "our DFT code", "known_error": "In our tests on over 100 crystals, our DFT code's and VASP's mean charges of an element differed by 0.01 e in the median, and by about 0.3 e at most, in perchlorates, where our DFT code's match a calculation with all the electrons."}, "notes": ["Sites are numbered by element in the order of the structure's list, and are given only where an element's atoms differ by 0.05 e or more.", "A Bader charge is not an oxidation state: in a salt it's usually smaller, and in an alloy it also counts how the atoms share the space.", "Our own script averages the atoms' charges, and gives any maximum of the density on a bond between two like atoms of a non-metal or metalloid to those atoms.", "The values leave out spin–orbit coupling.", "The remaining notes are on the crystal's structure and ground state.", "r²SCAN+U can choose the wrong magnetic order, or give one to a crystal that really has none.", "A U can give moments to a compound with one d electron that really has none, as it does the metal SrVO₃, and VO₂, whose ions really pair."], "caution": "The crystal's structure or ground state is in some doubt; see the notes after the results.", "values": {"mean_charges_e": {"Li": 0.9, "Hf": 2.62, "V": 2.18, "O": -1.4}, "charges_of_unlike_sites_e": {"O1": -1.43, "O2": -1.37, "O3": -1.4}, "mean_basin_volumes_Å3": {"Li": 3.0, "Hf": 9.7, "V": 6.8, "O": 13.9}}, "structure": {"cell": {"a": 5.14, "b": 9.017, "c": 5.086, "beta": 108.63}, "sites": [["Li", "2a", 0, 0, 0], ["Li", "2a", 0, 0.3117, 0], ["Li", "2a", 0, 0.6778, 0], ["Li", "2b", 0, 0.1572, 0.5], ["Hf", "2b", 0, 0.4979, 0.5], ["V", "2b", 0, 0.8271, 0.5], ["O", "4c", 0.227, 0.6652, 0.7391], ["O", "4c", 0.2315, 0.8307, 0.2786], ["O", "4c", 0.2407, 0.9787, 0.733]], "relaxed_in": "r²SCAN+U (U = 1 eV on V)", "starting_structure": "a calculated one from the Open Quantum Materials Database"}, "ground_state": {"method": "r²SCAN+U", "program": "our DFT code", "energy_above_hull_meV_per_atom": 46, "magnetic_order": "antiferromagnetic", "kind_of_order_is_decided_in_this_method": false}, "notes_on_the_results": {"notes": ["The remaining notes are on the crystal's structure and ground state.", "The magnetic order is undecided, since the lowest states are too close to rank with confidence.", "The gap depends on the order: in r²SCAN+U and on the same k-points, another state, with a net moment of 1.0 μB per formula unit, has a gap that is 0.14 eV narrower."]}, "run_times": {"this_property": ["Our DFT code, r²SCAN+U single point with Bader charges (24 atoms, 192 k-points, spin-polarised): 47 s on 16 vCPUs (Intel Xeon)."]}}